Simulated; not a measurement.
{"series": "A film of a wurtzite-type crystal (0001), 8 cation planes thick, at the polar bulk's lattice, between Mo(111) electrodes", "what_changes": "the film", "about": "These values are gathered from the members' own records, and the series may have further members that aren't given here. A pair of members is compared in the methods that have both. The methods disagree on it if two put it in opposite orders, each by more than any stated margin, and it's otherwise too close to tell if one is within that margin. Signs are counted likewise. A percentage is null where the mean size is within the margin. Agreement between methods doesn't show that they're right.", "quantities": [{"quantity": "the electron barrier at the top electrode, with the polarisation pointing towards it, with HSE06's band edges, in eV", "methods_and_checks": ["Each is a shorted, periodic stack at 0 K, relaxed in r²SCAN+rVV10 in VASP from one domain, with interfaces that the learned potential PET-MAD proposed. The other methods are single points on that structure. The electrodes are strained onto the film, by amounts and in cells that can differ between members. An alloy is one ordered arrangement. A stack with an electrode of pure Fe, Co or Ni has collinear spin, and any other has no spin, even if it's magnetic. A barrier is the distance from the Fermi level to the film's band edge, extrapolated to its outermost cations along the straight line of the electrostatic potential at its middle's atoms, whose slope is the field. In a polar (001) fluorite that line is fitted with a tail from each face, which falls to 31% a plane, so its field is the one that the middle would have without the faces' distortions. The values with HSE06's edges are r²SCAN+rVV10's, moved by HSE06's shift of the edge in the film's bulk, so for one bulk their changes are r²SCAN+rVV10's own. These ideal interfaces miss our marks against measured ones, which are rough, oxidised and full of defects. Our 52 barriers with HSE06's edges are a mean of 0.6 eV (28%) off, counting three that we couldn't calculate as wholly wrong, and their changes between electrodes 0.47 eV (94%), with 71% of signs right. In GaN the Fermi level always came out too near the valence band, by up to 1.2 eV. In our own tests, HSE06 in the whole stack differed from its edges alone by a mean of 0.15 eV, and by up to 0.7 (25%). An electrode twice as thick moved two stacks' barriers by up to 0.07 eV (3%), and Quantum ESPRESSO matched VASP's PBEsol barriers to a mean of 0.01 eV (under 1%). Faces of nearly the same energy can have very different barriers, and the search can miss a lower one. Between HfO₂, Hf₀.₅Zr₀.₅O₂ and ZrO₂ on one electrode, beyond the usual shift between those films, 30% of the barriers differed by over 0.25 eV (14% of their mean), and the worst by 2.5 eV, which can reverse the change on switching. So such a difference may come from the face that was found, and not from the film or electrode."], "members": [{"member": "AlN", "note": "Its cell has 75 Å², with an electrode strained by up to 5%. The film is reconstructed at the face that the polarisation points towards, which can move a barrier by several tenths of an eV. It has doubts on a distorted electrode.", "HSE06's edges on r²SCAN+rVV10's line-up": 2.89}, {"member": "Al₀.₈₆B₀.₁₄N", "note": "Its cell has 56 Å², with an electrode strained by up to 4%. The film is reconstructed at the face that the polarisation points towards, which can move a barrier by several tenths of an eV.", "HSE06's edges on r²SCAN+rVV10's line-up": 2.5}, {"member": "Al₀.₈₆Sc₀.₁₄N", "note": "Its cell has 61 Å², with an electrode strained by up to 6%.", "HSE06's edges on r²SCAN+rVV10's line-up": 1.79}]}, {"quantity": "the electron barrier at the top electrode, with the polarisation pointing towards it, in eV", "methods_and_checks": ["Each is a shorted, periodic stack at 0 K, relaxed in r²SCAN+rVV10 in VASP from one domain, with interfaces that the learned potential PET-MAD proposed. The other methods are single points on that structure. The electrodes are strained onto the film, by amounts and in cells that can differ between members. An alloy is one ordered arrangement. A stack with an electrode of pure Fe, Co or Ni has collinear spin, and any other has no spin, even if it's magnetic. A barrier is the distance from the Fermi level to the film's band edge, extrapolated to its outermost cations along the straight line of the electrostatic potential at its middle's atoms, whose slope is the field. In a polar (001) fluorite that line is fitted with a tail from each face, which falls to 31% a plane, so its field is the one that the middle would have without the faces' distortions. These ideal interfaces miss our marks against measured ones, which are rough, oxidised and full of defects. Our 52 barriers with HSE06's edges are a mean of 0.6 eV (28%) off, counting three that we couldn't calculate as wholly wrong, and their changes between electrodes 0.47 eV (94%), with 71% of signs right. In GaN the Fermi level always came out too near the valence band, by up to 1.2 eV. In our own tests, HSE06 in the whole stack differed from its edges alone by a mean of 0.15 eV, and by up to 0.7 (25%). An electrode twice as thick moved two stacks' barriers by up to 0.07 eV (3%), and Quantum ESPRESSO matched VASP's PBEsol barriers to a mean of 0.01 eV (under 1%). Faces of nearly the same energy can have very different barriers, and the search can miss a lower one. Between HfO₂, Hf₀.₅Zr₀.₅O₂ and ZrO₂ on one electrode, beyond the usual shift between those films, 30% of the barriers differed by over 0.25 eV (14% of their mean), and the worst by 2.5 eV, which can reverse the change on switching. So such a difference may come from the face that was found, and not from the film or electrode."], "members": [{"member": "AlN", "note": "Its cell has 75 Å², with an electrode strained by up to 5%. The film is reconstructed at the face that the polarisation points towards, which can move a barrier by several tenths of an eV. It has doubts on a distorted electrode.", "r²SCAN+rVV10": 2.79, "PBEsol": 2.32, "LDA": 2.4, "RPBE": 2.41, "TASK": 3.62}, {"member": "Al₀.₈₆B₀.₁₄N", "note": "Its cell has 56 Å², with an electrode strained by up to 4%. The film is reconstructed at the face that the polarisation points towards, which can move a barrier by several tenths of an eV.", "r²SCAN+rVV10": 2.38, "PBEsol": 2.01, "LDA": 2.08, "RPBE": 2.07, "TASK": 3.08}, {"member": "Al₀.₈₆Sc₀.₁₄N", "note": "Its cell has 61 Å², with an electrode strained by up to 6%.", "r²SCAN+rVV10": 1.46, "PBEsol": 1.19, "LDA": 1.13, "RPBE": 1.29, "TASK": 1.78}], "agreement": {"margin": 0.05, "all methods": {"on_each_member's_sign": {"agree": 3, "disagree": 0}, "on_each_pair's_order": {"agree": 3, "disagree": 0}}, "PBEsol against r²SCAN+rVV10": {"on_each_member's_sign": {"agree": 3, "disagree": 0}, "on_each_pair's_order": {"agree": 3, "disagree": 0}, "mean_difference": -0.37, "mean_absolute_difference_as_percent_of_the_mean_size": 16.7, "mean_absolute_difference_in_changes_between_members_as_percent_of_their_mean_size": 15.0}, "LDA against r²SCAN+rVV10": {"on_each_member's_sign": {"agree": 3, "disagree": 0}, "on_each_pair's_order": {"agree": 3, "disagree": 0}, "mean_difference": -0.34, "mean_absolute_difference_as_percent_of_the_mean_size": 15.4, "mean_absolute_difference_in_changes_between_members_as_percent_of_their_mean_size": 6.8}, "RPBE against r²SCAN+rVV10": {"on_each_member's_sign": {"agree": 3, "disagree": 0}, "on_each_pair's_order": {"agree": 3, "disagree": 0}, "mean_difference": -0.287, "mean_absolute_difference_as_percent_of_the_mean_size": 13.0, "mean_absolute_difference_in_changes_between_members_as_percent_of_their_mean_size": 15.8}, "TASK against r²SCAN+rVV10": {"on_each_member's_sign": {"agree": 3, "disagree": 0}, "on_each_pair's_order": {"agree": 3, "disagree": 0}, "mean_difference": 0.617, "mean_absolute_difference_as_percent_of_the_mean_size": 27.9, "mean_absolute_difference_in_changes_between_members_as_percent_of_their_mean_size": 38.3}}}, {"quantity": "the electron barrier at the top electrode, with the polarisation pointing away from it, with HSE06's band edges, in eV", "methods_and_checks": ["Each is a shorted, periodic stack at 0 K, relaxed in r²SCAN+rVV10 in VASP from one domain, with interfaces that the learned potential PET-MAD proposed. The other methods are single points on that structure. The electrodes are strained onto the film, by amounts and in cells that can differ between members. An alloy is one ordered arrangement. A stack with an electrode of pure Fe, Co or Ni has collinear spin, and any other has no spin, even if it's magnetic. A barrier is the distance from the Fermi level to the film's band edge, extrapolated to its outermost cations along the straight line of the electrostatic potential at its middle's atoms, whose slope is the field. In a polar (001) fluorite that line is fitted with a tail from each face, which falls to 31% a plane, so its field is the one that the middle would have without the faces' distortions. The values with HSE06's edges are r²SCAN+rVV10's, moved by HSE06's shift of the edge in the film's bulk, so for one bulk their changes are r²SCAN+rVV10's own. These ideal interfaces miss our marks against measured ones, which are rough, oxidised and full of defects. Our 52 barriers with HSE06's edges are a mean of 0.6 eV (28%) off, counting three that we couldn't calculate as wholly wrong, and their changes between electrodes 0.47 eV (94%), with 71% of signs right. In GaN the Fermi level always came out too near the valence band, by up to 1.2 eV. In our own tests, HSE06 in the whole stack differed from its edges alone by a mean of 0.15 eV, and by up to 0.7 (25%). An electrode twice as thick moved two stacks' barriers by up to 0.07 eV (3%), and Quantum ESPRESSO matched VASP's PBEsol barriers to a mean of 0.01 eV (under 1%). Faces of nearly the same energy can have very different barriers, and the search can miss a lower one. Between HfO₂, Hf₀.₅Zr₀.₅O₂ and ZrO₂ on one electrode, beyond the usual shift between those films, 30% of the barriers differed by over 0.25 eV (14% of their mean), and the worst by 2.5 eV, which can reverse the change on switching. So such a difference may come from the face that was found, and not from the film or electrode."], "members": [{"member": "AlN", "note": "Its cell has 75 Å², with an electrode strained by up to 5%. The film is reconstructed at the face that the polarisation points towards, which can move a barrier by several tenths of an eV. It has doubts on a distorted electrode.", "HSE06's edges on r²SCAN+rVV10's line-up": 2.92}, {"member": "Al₀.₈₆B₀.₁₄N", "note": "Its cell has 56 Å², with an electrode strained by up to 4%. The film is reconstructed at the face that the polarisation points towards, which can move a barrier by several tenths of an eV.", "HSE06's edges on r²SCAN+rVV10's line-up": 3.32}, {"member": "Al₀.₈₆Sc₀.₁₄N", "note": "Its cell has 61 Å², with an electrode strained by up to 6%.", "HSE06's edges on r²SCAN+rVV10's line-up": 2.03}]}, {"quantity": "the electron barrier at the top electrode, with the polarisation pointing away from it, in eV", "methods_and_checks": ["Each is a shorted, periodic stack at 0 K, relaxed in r²SCAN+rVV10 in VASP from one domain, with interfaces that the learned potential PET-MAD proposed. The other methods are single points on that structure. The electrodes are strained onto the film, by amounts and in cells that can differ between members. An alloy is one ordered arrangement. A stack with an electrode of pure Fe, Co or Ni has collinear spin, and any other has no spin, even if it's magnetic. A barrier is the distance from the Fermi level to the film's band edge, extrapolated to its outermost cations along the straight line of the electrostatic potential at its middle's atoms, whose slope is the field. In a polar (001) fluorite that line is fitted with a tail from each face, which falls to 31% a plane, so its field is the one that the middle would have without the faces' distortions. These ideal interfaces miss our marks against measured ones, which are rough, oxidised and full of defects. Our 52 barriers with HSE06's edges are a mean of 0.6 eV (28%) off, counting three that we couldn't calculate as wholly wrong, and their changes between electrodes 0.47 eV (94%), with 71% of signs right. In GaN the Fermi level always came out too near the valence band, by up to 1.2 eV. In our own tests, HSE06 in the whole stack differed from its edges alone by a mean of 0.15 eV, and by up to 0.7 (25%). An electrode twice as thick moved two stacks' barriers by up to 0.07 eV (3%), and Quantum ESPRESSO matched VASP's PBEsol barriers to a mean of 0.01 eV (under 1%). Faces of nearly the same energy can have very different barriers, and the search can miss a lower one. Between HfO₂, Hf₀.₅Zr₀.₅O₂ and ZrO₂ on one electrode, beyond the usual shift between those films, 30% of the barriers differed by over 0.25 eV (14% of their mean), and the worst by 2.5 eV, which can reverse the change on switching. So such a difference may come from the face that was found, and not from the film or electrode."], "members": [{"member": "AlN", "note": "Its cell has 75 Å², with an electrode strained by up to 5%. The film is reconstructed at the face that the polarisation points towards, which can move a barrier by several tenths of an eV. It has doubts on a distorted electrode.", "r²SCAN+rVV10": 2.82, "PBEsol": 2.34, "LDA": 2.43, "RPBE": 2.42, "TASK": 3.63}, {"member": "Al₀.₈₆B₀.₁₄N", "note": "Its cell has 56 Å², with an electrode strained by up to 4%. The film is reconstructed at the face that the polarisation points towards, which can move a barrier by several tenths of an eV.", "r²SCAN+rVV10": 3.2, "PBEsol": 2.71, "LDA": 2.8, "RPBE": 2.79, "TASK": 3.99}, {"member": "Al₀.₈₆Sc₀.₁₄N", "note": "Its cell has 61 Å², with an electrode strained by up to 6%.", "r²SCAN+rVV10": 1.71, "PBEsol": 1.44, "LDA": 1.38, "RPBE": 1.53, "TASK": 2.06}], "agreement": {"margin": 0.05, "all methods": {"on_each_member's_sign": {"agree": 3, "disagree": 0}, "on_each_pair's_order": {"agree": 3, "disagree": 0}}, "PBEsol against r²SCAN+rVV10": {"on_each_member's_sign": {"agree": 3, "disagree": 0}, "on_each_pair's_order": {"agree": 3, "disagree": 0}, "mean_difference": -0.413, "mean_absolute_difference_as_percent_of_the_mean_size": 16.0, "mean_absolute_difference_in_changes_between_members_as_percent_of_their_mean_size": 14.8}, "LDA against r²SCAN+rVV10": {"on_each_member's_sign": {"agree": 3, "disagree": 0}, "on_each_pair's_order": {"agree": 3, "disagree": 0}, "mean_difference": -0.373, "mean_absolute_difference_as_percent_of_the_mean_size": 14.5, "mean_absolute_difference_in_changes_between_members_as_percent_of_their_mean_size": 4.7}, "RPBE against r²SCAN+rVV10": {"on_each_member's_sign": {"agree": 3, "disagree": 0}, "on_each_pair's_order": {"agree": 3, "disagree": 0}, "mean_difference": -0.33, "mean_absolute_difference_as_percent_of_the_mean_size": 12.8, "mean_absolute_difference_in_changes_between_members_as_percent_of_their_mean_size": 15.4}, "TASK against r²SCAN+rVV10": {"on_each_member's_sign": {"agree": 3, "disagree": 0}, "on_each_pair's_order": {"agree": 3, "disagree": 0}, "mean_difference": 0.65, "mean_absolute_difference_as_percent_of_the_mean_size": 25.2, "mean_absolute_difference_in_changes_between_members_as_percent_of_their_mean_size": 30.9}}}, {"quantity": "the upward polarisation in the film's middle, as a share of the bulk's at the same strain, after relaxing from the upward state", "methods_and_checks": ["Each is a shorted, periodic stack at 0 K, relaxed in r²SCAN+rVV10 in VASP from one domain, with interfaces that the learned potential PET-MAD proposed. The other methods are single points on that structure. The electrodes are strained onto the film, by amounts and in cells that can differ between members. An alloy is one ordered arrangement. A stack with an electrode of pure Fe, Co or Ni has collinear spin, and any other has no spin, even if it's magnetic. The barriers' changes on switching also miss our mark. Eight are a mean of 0.7 eV (130%) from measured ones, which is worse than guessing no change. SrRuO₃'s screening length on BaTiO₃ is 2.1 and 3.4 times two measured ones. An electrode twice as thick moved two stacks' changes by 0.05 eV (14 and 10%). Faces of nearly the same energy can have very different barriers, and the search can miss a lower one. Between HfO₂, Hf₀.₅Zr₀.₅O₂ and ZrO₂ on one electrode, beyond the usual shift between those films, 30% of the barriers differed by over 0.25 eV (14% of their mean), and the worst by 2.5 eV, which can reverse the change on switching. So such a difference may come from the face that was found, and not from the film or electrode."], "members": [{"member": "AlN", "note": "Its cell has 75 Å², with an electrode strained by up to 5%. The film is reconstructed at the face that the polarisation points towards, which can move a barrier by several tenths of an eV. It has doubts on a distorted electrode.", "r²SCAN+rVV10": 1.0}, {"member": "Al₀.₈₆B₀.₁₄N", "note": "Its cell has 56 Å², with an electrode strained by up to 4%. The film is reconstructed at the face that the polarisation points towards, which can move a barrier by several tenths of an eV.", "r²SCAN+rVV10": 0.99}, {"member": "Al₀.₈₆Sc₀.₁₄N", "note": "Its cell has 61 Å², with an electrode strained by up to 6%.", "r²SCAN+rVV10": 1.0}]}, {"quantity": "the top electrode's electron barrier with the polarisation pointing away from it, less that with it pointing towards it, in eV", "methods_and_checks": ["Each is a shorted, periodic stack at 0 K, relaxed in r²SCAN+rVV10 in VASP from one domain, with interfaces that the learned potential PET-MAD proposed. The other methods are single points on that structure. The electrodes are strained onto the film, by amounts and in cells that can differ between members. An alloy is one ordered arrangement. A stack with an electrode of pure Fe, Co or Ni has collinear spin, and any other has no spin, even if it's magnetic. A barrier is the distance from the Fermi level to the film's band edge, extrapolated to its outermost cations along the straight line of the electrostatic potential at its middle's atoms, whose slope is the field. In a polar (001) fluorite that line is fitted with a tail from each face, which falls to 31% a plane, so its field is the one that the middle would have without the faces' distortions. A cubic electrode on a perovskite starts from one registry in both polarities, and otherwise each polarity has its own lowest interfaces. A change in their bonding can outweigh the imperfect screening, and reverse the sign. The barriers' changes on switching also miss our mark. Eight are a mean of 0.7 eV (130%) from measured ones, which is worse than guessing no change. SrRuO₃'s screening length on BaTiO₃ is 2.1 and 3.4 times two measured ones. An electrode twice as thick moved two stacks' changes by 0.05 eV (14 and 10%). Faces of nearly the same energy can have very different barriers, and the search can miss a lower one. Between HfO₂, Hf₀.₅Zr₀.₅O₂ and ZrO₂ on one electrode, beyond the usual shift between those films, 30% of the barriers differed by over 0.25 eV (14% of their mean), and the worst by 2.5 eV, which can reverse the change on switching. So such a difference may come from the face that was found, and not from the film or electrode."], "members": [{"member": "AlN", "note": "Its cell has 75 Å², with an electrode strained by up to 5%. The film is reconstructed at the face that the polarisation points towards, which can move a barrier by several tenths of an eV. It has doubts on a distorted electrode.", "r²SCAN+rVV10": 0.03, "PBEsol": 0.01, "LDA": 0.03, "RPBE": 0.01, "TASK": 0.01}, {"member": "Al₀.₈₆B₀.₁₄N", "note": "Its cell has 56 Å², with an electrode strained by up to 4%. The film is reconstructed at the face that the polarisation points towards, which can move a barrier by several tenths of an eV.", "r²SCAN+rVV10": 0.82, "PBEsol": 0.7, "LDA": 0.72, "RPBE": 0.72, "TASK": 0.9}, {"member": "Al₀.₈₆Sc₀.₁₄N", "note": "Its cell has 61 Å², with an electrode strained by up to 6%."}]}, {"quantity": "the top electrode's effective screening length, in Å", "methods_and_checks": ["Each is a shorted, periodic stack at 0 K, relaxed in r²SCAN+rVV10 in VASP from one domain, with interfaces that the learned potential PET-MAD proposed. The other methods are single points on that structure. The electrodes are strained onto the film, by amounts and in cells that can differ between members. An alloy is one ordered arrangement. A stack with an electrode of pure Fe, Co or Ni has collinear spin, and any other has no spin, even if it's magnetic. A barrier is the distance from the Fermi level to the film's band edge, extrapolated to its outermost cations along the straight line of the electrostatic potential at its middle's atoms, whose slope is the field. In a polar (001) fluorite that line is fitted with a tail from each face, which falls to 31% a plane, so its field is the one that the middle would have without the faces' distortions. The effective screening length is ε₀ times the barrier's change on switching, over the displacement field's. A cubic electrode on a perovskite starts from one registry in both polarities, and otherwise each polarity has its own lowest interfaces. A change in their bonding can outweigh the imperfect screening, and reverse the sign. The barriers' changes on switching also miss our mark. Eight are a mean of 0.7 eV (130%) from measured ones, which is worse than guessing no change. SrRuO₃'s screening length on BaTiO₃ is 2.1 and 3.4 times two measured ones. An electrode twice as thick moved two stacks' changes by 0.05 eV (14 and 10%). Faces of nearly the same energy can have very different barriers, and the search can miss a lower one. Between HfO₂, Hf₀.₅Zr₀.₅O₂ and ZrO₂ on one electrode, beyond the usual shift between those films, 30% of the barriers differed by over 0.25 eV (14% of their mean), and the worst by 2.5 eV, which can reverse the change on switching. So such a difference may come from the face that was found, and not from the film or electrode."], "members": [{"member": "AlN", "note": "Its cell has 75 Å², with an electrode strained by up to 5%. The film is reconstructed at the face that the polarisation points towards, which can move a barrier by several tenths of an eV. It has doubts on a distorted electrode.", "r²SCAN+rVV10": 0.001}, {"member": "Al₀.₈₆B₀.₁₄N", "note": "Its cell has 56 Å², with an electrode strained by up to 4%. The film is reconstructed at the face that the polarisation points towards, which can move a barrier by several tenths of an eV.", "r²SCAN+rVV10": 0.027}, {"member": "Al₀.₈₆Sc₀.₁₄N", "note": "Its cell has 61 Å², with an electrode strained by up to 6%."}]}, {"quantity": "the field along the polarisation, in MV/cm", "methods_and_checks": ["Each is a shorted, periodic stack at 0 K, relaxed in r²SCAN+rVV10 in VASP from one domain, with interfaces that the learned potential PET-MAD proposed. The other methods are single points on that structure. The electrodes are strained onto the film, by amounts and in cells that can differ between members. An alloy is one ordered arrangement. A stack with an electrode of pure Fe, Co or Ni has collinear spin, and any other has no spin, even if it's magnetic. A barrier is the distance from the Fermi level to the film's band edge, extrapolated to its outermost cations along the straight line of the electrostatic potential at its middle's atoms, whose slope is the field. In a polar (001) fluorite that line is fitted with a tail from each face, which falls to 31% a plane, so its field is the one that the middle would have without the faces' distortions. A cubic electrode on a perovskite starts from one registry in both polarities, and otherwise each polarity has its own lowest interfaces. A change in their bonding can outweigh the imperfect screening, and reverse the sign. The barriers' changes on switching also miss our mark. Eight are a mean of 0.7 eV (130%) from measured ones, which is worse than guessing no change. SrRuO₃'s screening length on BaTiO₃ is 2.1 and 3.4 times two measured ones. An electrode twice as thick moved two stacks' changes by 0.05 eV (14 and 10%). Faces of nearly the same energy can have very different barriers, and the search can miss a lower one. Between HfO₂, Hf₀.₅Zr₀.₅O₂ and ZrO₂ on one electrode, beyond the usual shift between those films, 30% of the barriers differed by over 0.25 eV (14% of their mean), and the worst by 2.5 eV, which can reverse the change on switching. So such a difference may come from the face that was found, and not from the film or electrode."], "members": [{"member": "AlN", "note": "Its cell has 75 Å², with an electrode strained by up to 5%. The film is reconstructed at the face that the polarisation points towards, which can move a barrier by several tenths of an eV. It has doubts on a distorted electrode.", "r²SCAN+rVV10": -0.17, "PBEsol": -0.07, "LDA": -0.17, "RPBE": -0.07, "TASK": -0.07}, {"member": "Al₀.₈₆B₀.₁₄N", "note": "Its cell has 56 Å², with an electrode strained by up to 4%. The film is reconstructed at the face that the polarisation points towards, which can move a barrier by several tenths of an eV.", "r²SCAN+rVV10": -4.79, "PBEsol": -4.08, "LDA": -4.18, "RPBE": -4.19, "TASK": -5.28}, {"member": "Al₀.₈₆Sc₀.₁₄N", "note": "Its cell has 61 Å², with an electrode strained by up to 6%."}]}]}